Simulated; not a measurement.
{"material": "Eu on 3C-SiC(110)", "family": "contacts to silicon carbide", "design": {"semiconductor": "3C-SiC", "face": "(110)", "contact": "Eu"}, "name": "Eu on 3C-SiC(110)", "semiconductor": "3C-SiC", "semiconductor_face": "(110)", "contact": "Eu", "contact_structure": "bcc", "contact_space_group": "Im-3m", "spin": "parallel moments", "terminating_element": null, "segregated_element": null, "method": "Periodic cells of alternating semiconductor and contact, each with two interfaces and its own orientation of the contact, which takes the strain. The learned potential PET-MAD chose each cell's endings and arrangement. Our DFT code then relaxed all but the semiconductor's middle in r²SCAN (PAW, 480 eV). A barrier joins r²SCAN's Fermi level to the bulk's HSE06 band edges through the electrostatic potential in that middle, with spin–orbit coupling in the valence edge. It and the interface energy are means of the cell's two interfaces. The interface energy is against the bulk semiconductor and the strained contact, whose strain energy is the learned potential's, at the chemical potentials given, which are in the middle of any range that is left free, and against the pure element for any added atoms. That with no reservoir has each cell at the potentials that favour it least, of those that the two crystals allow. A relaxation has settled once its forces are under 0.12 eV/Å and the next step promises under 0.03 eV, or once they are under 0.35 eV/Å and two steps have gained under 0.03 eV.", "check_against_measurements": {"summary": "This method failed its comparison with measurements on such contacts. Against 8 published barriers of cleanly laid or reacted contacts on bare 6H-SiC, it was 0.39 eV off (root mean square), and 0.18 eV too high on average. Seven more, on oxygen-covered 3C-SiC, were 0.71 eV too low. Over all 15, the difference between two contacts was 0.51 eV off, which is worse than the 0.41 eV of predicting none, and had the right sign in only 12 of 23 pairs that differ by 0.2 eV or more. Most compounds, and interface energies, are unchecked. The calculated gaps are 0.11 to 0.14 eV under the measured ones in Hara's thesis (Kyoto University). So these values are this method's, and aren't known to be a real contact's.", "properties": {}}, "notes": ["with one cell, the barrier is that of the arrangement found, and another search could give a different one", "every interface is clean and at 0 K; the search lets the outer 3 to 4 Å of each crystal mix, which for a reactive metal can take up most or all of the contact, as that may be only 11 Å thick", "the search is short and can miss the lowest arrangement, and the barriers have no image lowering or band bending", "the k-mesh is shifted to leave out the zone's centre, so states at a band's very edge aren't sampled; a negative barrier means that the Fermi level lies in the band, and its size is rough", "VASP supplied the band edges' small steps from the k-mesh to the true extrema, and the spin–orbit shift", "the learned potential was given Sr in place of Eu", "the learned potential has no spin; in r²SCAN the moments were set parallel and no other order was tried, though the real crystal may be antiferromagnetic or nonmagnetic"], "caution": "Some of these results are doubtful; see the notes after them.", "electron_barrier_eV": 0.65, "hole_barrier_eV": 1.57, "hse06_band_gap_eV": 2.22, "interface_energy_J_per_m2": 0.99, "interface_energy_with_no_reservoir_J_per_m2": 1.15, "values_are": "means over the cells", "cells_without_a_result": 0, "barrier_standard_error_eV": 0.27, "barrier_standard_error_is": "from the 0.27 eV by which such a contact's cells usually scatter", "chemical_potentials_against_the_elements_eV": {"Si": -0.36, "C": -0.36, "Eu": 0.0}, "cells": [{"contact_face": "(110)", "contact_strains_percent": [-2.1, -2.1], "area_angstrom2": 53.6, "formula": "C64Eu20Si67", "electron_barrier_eV": 0.65, "hole_barrier_eV": 1.57, "interface_energy_J_per_m2": 0.99, "rough_electron_barriers_at_the_semiconductors_upper_and_lower_faces_from_the_field_in_its_middle_eV": [0.48, 0.83], "k_mesh": [4, 4, 1], "largest_force_eV_per_angstrom": 0.101, "relaxation_settled": true, "thickest_mixed_layer_angstrom": 0.0, "contact_atoms": 20, "contact_atoms_over_3.6_angstrom_from_the_semiconductors": 12, "structure_from_the_learned_potential": {"lattice_angstrom": [[6.157, 4.354, 0.0], [-6.157, 4.354, 0.0], [-4.615, 0.055, 44.467]], "species": ["Eu", "Eu", "Eu", "Eu", "Si", "C", "C", "Si", "Si", "C", "C", "Si", "Si", "Si", "Si", "Si", "C", "C", "C", "C", "Si", "Si", "Si", "C", "C", "C", "Si", "Si", "C", "C", "C", "Si", "Si", "Si", "C", "C", "Si", "Si", "C", "Si", "C", "Si", "C", "Si", "C", "Si", "C", "Si", "C", "Si", "C", "Si", "C", "Si", "C", "Si", "C", "Si", "C", "Si", "C", "Si", "C", "Si", "C", "Si", "C", "Si", "C", "Si", "C", "Si", "C", "Si", "C", "Si", "C", "Si", "C", "Si", "C", "Si", "C", "Si", "C", "Si", "C", "Si", "C", "Si", "C", "Si", "C", "Si", "C", "Si", "C", "Si", "C", "Si", "C", "Si", "Si", "C", "C", "C", "C", "Si", "Si", "C", "C", "Si", "Si", "Si", "Si", "C", "C", "Si", "Si", "C", "C", "C", "C", "Si", "Si", "Si", "Si", "Si", "Si", "C", "C", "C", "C", "Si", "Si", "Eu", "Eu", "Eu", "Eu", "Eu", "Eu", "Eu", "Eu", "Eu", "Eu", "Eu", "Eu", "Eu", "Eu", "Eu", "Eu"], "cartesian_positions_angstrom": [[-3.084, 2.426, -14.631], [3.062, 2.764, -14.503], [-0.036, 4.732, -13.627], [0.01, 0.37, -13.623], [-3.088, 4.824, -12.761], [0.054, 3.191, -11.566], [-0.056, 7.543, -11.56], [-1.526, 2.246, -11.575], [1.524, 6.601, -11.572], [-3.081, 3.353, -11.556], [3.079, 3.342, -11.572], [-1.64, 6.596, -11.439], [1.637, 2.244, -11.439], [0.026, 4.334, -10.067], [6.13, 4.335, -10.065], [3.078, 4.391, -10.07], [-1.548, 1.11, -10.046], [1.547, 5.461, -10.044], [-4.622, 5.41, -9.974], [-1.536, 5.408, -9.975], [-3.08, 4.358, -9.948], [1.528, 6.53, -8.486], [-1.529, 2.178, -8.486], [0.005, 3.274, -8.481], [-0.007, 7.627, -8.481], [3.078, 3.276, -8.493], [-1.54, 6.536, -8.459], [1.538, 2.184, -8.458], [-3.08, 3.247, -8.452], [-1.536, 1.089, -6.938], [1.535, 5.444, -6.937], [3.078, 4.356, -6.946], [-0.002, 4.355, -6.937], [0.001, 0.001, -6.937], [-1.543, 5.443, -6.922], [1.541, 1.09, -6.921], [-3.079, 4.351, -6.92], [1.537, 6.529, -5.393], [-0.001, 3.267, -5.391], [-1.54, 6.533, -5.388], [-3.079, 3.261, -5.384], [-1.538, 2.175, -5.394], [3.078, 3.271, -5.393], [1.54, 2.18, -5.387], [0.0, 7.62, -5.39], [-3.079, 4.354, -3.848], [1.539, 5.442, -3.848], [0.0, 0.0, -3.848], [-1.539, 5.442, -3.848], [0.0, 4.354, -3.848], [-1.539, 1.088, -3.848], [3.079, 4.354, -3.848], [1.539, 1.088, -3.848], [-1.539, 6.531, -2.309], [-3.079, 3.265, -2.309], [1.539, 2.177, -2.309], [0.0, 7.619, -2.309], [1.539, 6.531, -2.309], [0.0, 3.265, -2.309], [-1.539, 2.177, -2.309], [3.079, 3.265, -2.309], [-6.157, 4.354, -0.77], [-1.539, 5.442, -0.77], [3.079, 4.354, -0.77], [1.539, 1.088, -0.77], [-3.079, 4.354, -0.77], [1.539, 5.442, -0.77], [0.0, 4.354, -0.77], [-1.539, 1.088, -0.77], [1.539, 2.177, 0.77], [0.0, 7.619, 0.77], [-1.539, 2.177, 0.77], [3.079, 3.265, 0.77], [-1.539, 6.531, 0.77], [-3.079, 3.265, 0.77], [1.539, 6.531, 0.77], [0.0, 3.265, 0.77], [3.079, 4.354, 2.309], [1.539, 1.088, 2.309], [0.0, 4.354, 2.309], [-1.539, 1.088, 2.309], [-6.157, 4.354, 2.309], [-1.539, 5.442, 2.309], [-3.079, 4.354, 2.309], [1.539, 5.442, 2.309], [-1.539, 2.177, 3.848], [3.079, 3.265, 3.848], [1.539, 6.531, 3.848], [0.0, 3.265, 3.848], [1.539, 2.177, 3.848], [0.0, 7.619, 3.848], [-1.539, 6.531, 3.848], [-3.079, 3.265, 3.848], [-0.002, 4.352, 5.39], [-1.539, 1.089, 5.396], [-3.077, 4.353, 5.389], [1.539, 5.44, 5.386], [3.08, 4.353, 5.389], [-4.618, 5.44, 5.386], [-0.002, -0.001, 5.389], [-1.539, 5.443, 5.396], [1.539, 2.174, 6.923], [1.54, 6.528, 6.923], [3.08, 3.264, 6.929], [-3.077, 3.264, 6.929], [-0.002, 3.263, 6.93], [-0.001, 7.617, 6.93], [-1.539, 2.177, 6.942], [-1.539, 6.531, 6.942], [-4.617, 5.426, 8.459], [1.54, 5.426, 8.459], [3.092, 4.353, 8.466], [-3.065, 4.352, 8.466], [-0.012, -0.002, 8.466], [-0.013, 4.352, 8.467], [-1.538, 1.096, 8.498], [-1.54, 5.45, 8.498], [1.54, 2.204, 9.951], [1.54, 6.558, 9.951], [0.001, 7.612, 10.007], [-3.078, 3.258, 10.007], [3.079, 3.259, 10.006], [0.001, 3.257, 10.006], [-1.539, 2.13, 10.104], [-1.539, 6.485, 10.104], [0.076, 4.381, 11.524], [3.003, 4.382, 11.524], [-3.154, 4.382, 11.524], [-6.081, 4.382, 11.524], [1.539, 1.225, 11.537], [1.539, 5.578, 11.537], [-1.54, 5.306, 11.666], [4.617, 5.306, 11.667], [1.537, 2.66, 12.856], [1.537, 7.014, 12.856], [-1.543, 6.917, 13.777], [-1.544, 2.563, 13.777], [1.533, 4.673, 15.238], [-4.622, 4.673, 15.238], [1.539, 6.883, 19.305], [4.615, 4.715, 17.895], [-1.541, 4.717, 17.896], [1.533, 2.529, 19.306], [1.528, 4.73, 23.219], [-1.542, 6.912, 21.814], [-1.541, 2.553, 21.828], [-4.616, 4.729, 23.218], [1.506, 2.555, 27.041], [-1.543, 4.75, 25.764], [4.614, 4.723, 25.726], [1.56, 6.909, 27.038]]}, "structure_relaxed_in_r2scan": {"lattice_angstrom": [[6.157, 4.354, 0.0], [-6.157, 4.354, 0.0], [-4.566, -0.123, 41.755]], "species": ["Eu", "Eu", "Eu", "Eu", "Si", "C", "C", "Si", "Si", "C", "C", "Si", "Si", "Si", "Si", "Si", "C", "C", "C", "C", "Si", "Si", "Si", "C", "C", "C", "Si", "Si", "C", "C", "C", "Si", "Si", "Si", "C", "C", "Si", "Si", "C", "Si", "C", "Si", "C", "Si", "C", "Si", "C", "Si", "C", "Si", "C", "Si", "C", "Si", "C", "Si", "C", "Si", "C", "Si", "C", "Si", "C", "Si", "C", "Si", "C", "Si", "C", "Si", "C", "Si", "C", "Si", "C", "Si", "C", "Si", "C", "Si", "C", "Si", "C", "Si", "C", "Si", "C", "Si", "C", "Si", "C", "Si", "C", "Si", "C", "Si", "C", "Si", "C", "Si", "C", "Si", "Si", "C", "C", "C", "C", "Si", "Si", "C", "C", "Si", "Si", "Si", "Si", "C", "C", "Si", "Si", "C", "C", "C", "C", "Si", "Si", "Si", "Si", "Si", "Si", "C", "C", "C", "C", "Si", "Si", "Eu", "Eu", "Eu", "Eu", "Eu", "Eu", "Eu", "Eu", "Eu", "Eu", "Eu", "Eu", "Eu", "Eu", "Eu", "Eu"], "cartesian_positions_angstrom": [[-3.071, 2.396, -14.27], [3.09, 3.184, -13.962], [-0.106, 4.927, -13.512], [0.12, 0.58, -13.524], [-3.075, 4.884, -12.813], [0.055, 3.194, -11.62], [-0.051, 7.548, -11.625], [-1.534, 2.217, -11.599], [1.541, 6.572, -11.6], [-3.075, 3.377, -11.616], [3.081, 3.332, -11.468], [-1.621, 6.603, -11.408], [1.626, 2.249, -11.409], [0.033, 4.324, -10.069], [6.128, 4.324, -10.07], [3.08, 4.406, -10.013], [-1.541, 1.116, -10.028], [1.545, 5.47, -10.028], [-4.624, 5.398, -9.978], [-1.529, 5.399, -9.978], [-3.076, 4.344, -9.983], [1.529, 6.535, -8.481], [-1.526, 2.181, -8.48], [0.012, 3.27, -8.484], [-0.009, 7.624, -8.485], [3.08, 3.271, -8.467], [-1.537, 6.527, -8.455], [1.54, 2.173, -8.456], [-3.077, 3.252, -8.468], [-1.536, 1.092, -6.933], [1.539, 5.446, -6.933], [3.08, 4.354, -6.93], [0.005, 4.355, -6.938], [-0.003, 0.001, -6.938], [-1.539, 5.438, -6.921], [1.541, 1.084, -6.921], [-3.077, 4.349, -6.929], [1.539, 6.531, -5.392], [0.002, 3.266, -5.392], [-1.539, 6.53, -5.388], [-3.078, 3.265, -5.387], [-1.538, 2.177, -5.392], [3.079, 3.267, -5.384], [1.54, 2.177, -5.388], [-0.001, 7.62, -5.392], [-3.079, 4.354, -3.848], [1.539, 5.442, -3.848], [0.0, 0.0, -3.848], [-1.539, 5.442, -3.848], [0.0, 4.354, -3.848], [-1.539, 1.088, -3.848], [3.079, 4.354, -3.848], [1.539, 1.088, -3.848], [-1.539, 6.531, -2.309], [-3.079, 3.265, -2.309], [1.539, 2.177, -2.309], [0.0, 7.619, -2.309], [1.539, 6.531, -2.309], [0.0, 3.265, -2.309], [-1.539, 2.177, -2.309], [3.079, 3.265, -2.309], [-6.157, 4.354, -0.77], [-1.539, 5.442, -0.77], [3.079, 4.354, -0.77], [1.539, 1.088, -0.77], [-3.079, 4.354, -0.77], [1.539, 5.442, -0.77], [0.0, 4.354, -0.77], [-1.539, 1.088, -0.77], [1.539, 2.177, 0.77], [0.0, 7.619, 0.77], [-1.539, 2.177, 0.77], [3.079, 3.265, 0.77], [-1.539, 6.531, 0.77], [-3.079, 3.265, 0.77], [1.539, 6.531, 0.77], [0.0, 3.265, 0.77], [3.079, 4.354, 2.309], [1.539, 1.088, 2.309], [0.0, 4.354, 2.309], [-1.539, 1.088, 2.309], [-6.157, 4.354, 2.309], [-1.539, 5.442, 2.309], [-3.079, 4.354, 2.309], [1.539, 5.442, 2.309], [-1.539, 2.177, 3.848], [3.079, 3.265, 3.848], [1.539, 6.531, 3.848], [0.0, 3.265, 3.848], [1.539, 2.177, 3.848], [0.0, 7.619, 3.848], [-1.539, 6.531, 3.848], [-3.079, 3.265, 3.848], [-0.001, 4.353, 5.39], [-1.54, 1.09, 5.398], [-3.078, 4.352, 5.391], [1.539, 5.444, 5.388], [3.079, 4.352, 5.391], [-4.618, 5.444, 5.388], [-0.001, -0.001, 5.391], [-1.54, 5.444, 5.398], [1.538, 2.174, 6.927], [1.539, 6.528, 6.926], [3.079, 3.267, 6.937], [-3.078, 3.268, 6.937], [-0.002, 3.267, 6.936], [-0.002, 7.621, 6.937], [-1.54, 2.178, 6.946], [-1.54, 6.532, 6.947], [-4.619, 5.435, 8.467], [1.538, 5.435, 8.466], [3.09, 4.355, 8.478], [-3.067, 4.355, 8.479], [-0.014, 0.001, 8.479], [-0.014, 4.355, 8.478], [-1.541, 1.101, 8.504], [-1.54, 5.455, 8.504], [1.538, 2.208, 9.964], [1.537, 6.562, 9.963], [-0.003, 7.621, 10.023], [-3.08, 3.267, 10.022], [3.078, 3.266, 10.022], [-0.003, 3.267, 10.022], [-1.541, 2.139, 10.108], [-1.541, 6.492, 10.108], [0.069, 4.388, 11.554], [3.006, 4.389, 11.554], [-3.152, 4.388, 11.556], [-6.09, 4.389, 11.556], [1.537, 1.222, 11.54], [1.537, 5.576, 11.536], [-1.541, 5.334, 11.69], [4.615, 5.335, 11.691], [1.535, 2.62, 12.86], [1.537, 6.962, 12.862], [-1.547, 6.918, 13.792], [-1.544, 2.578, 13.791], [1.525, 4.65, 15.055], [-4.632, 4.652, 15.03], [1.548, 6.913, 18.412], [4.599, 4.694, 17.389], [-1.548, 4.812, 17.37], [1.543, 2.552, 18.389], [1.515, 4.778, 21.817], [-1.582, 7.0, 20.867], [-1.565, 2.662, 20.953], [-4.697, 4.818, 21.792], [1.49, 2.594, 25.024], [-1.589, 4.86, 24.206], [4.564, 4.769, 24.521], [1.444, 6.963, 25.023]]}}], "notes_on_the_results": {"notes": ["the search could add or remove atoms at the chemical potentials given, as if from a reservoir, and the interface energy includes what that gained; had the two crystals been their only source, with pure elements left over, the same cells would give 1.15 J/m², or less if those elements reacted in turn", "the learned potential has this contact's own cell up to 8% from r²SCAN's, so its choice of cells, and the strain energy that the interface energy rests on, are less sure"]}, "run_times": ["structure search with the learned potential PET-MAD (151 atoms): 448 s on 16 vCPUs (AMD EPYC).", "r²SCAN relaxation in our DFT code (151 atoms): 3,195 s on 16 vCPUs (Intel Xeon).", "r²SCAN single point in our DFT code (151 atoms): 5,809 s on 16 vCPUs (Intel Xeon)."]}